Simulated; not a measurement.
{"formula": "SrMgIn", "space_group": "Pnma", "property": "electric field gradients and quadrupole couplings", "method": {"name": "r²SCAN", "program": "dft", "known_error": "In our tests on 74 crystals, 83 quadrupole couplings of various elements lay typically 10% from the measured ones, and within 25% four times in five, though small ones can be far off."}, "notes": ["The gradients are for atoms at rest. Vzz is the tensor's principal value of largest size. A coupling is the size of eQVzz/h, for the isotope's tabulated quadrupole moment Q (Stone, IAEA, INDC(NDS)-0833, 2021).", "Spin–orbit coupling is left out, which can move the gradients at and beside In. In our tests it moved some heavy elements' by next to nothing, and Bi's in Bi₂Se₃ by over half."], "caution": "Some of these results are doubtful; see the notes after them.", "values": {"sites": {"Sr": {"Vzz_1e21_V_per_m2": 2.58, "asymmetry": 0.29, "isotope": "87Sr", "quadrupole_coupling_size_MHz": 19.0, "highest_NQR_line_MHz": 3.15}, "Mg": {"Vzz_1e21_V_per_m2": 0.55, "asymmetry": 0.19, "isotope": "25Mg", "quadrupole_coupling_size_MHz": 2.63, "highest_NQR_line_MHz": 0.782}, "In": {"Vzz_1e21_V_per_m2": 6.18, "asymmetry": 0.5, "Vzz_axis": "at 71° to its shortest bond (to Mg)", "isotope": "115In", "quadrupole_coupling_size_MHz": 115, "highest_NQR_line_MHz": 18.8}}}, "structure": {"cell": {"a": 8.219, "b": 5.025, "c": 8.867}, "sites": [["Sr", "4c", 0.0055, 0.25, 0.1946], ["Mg", "4c", 0.1645, 0.25, 0.5725], ["In", "4c", 0.292, 0.25, 0.8978]], "relaxed_in": "r²SCAN", "starting_structure": "a calculated one from the Open Quantum Materials Database"}, "ground_state": {"method": "r²SCAN", "program": "dft", "energy_above_hull_meV_per_atom": 9, "magnetic_order": "none"}, "notes_on_the_results": {"notes": ["By Löwdin's projections, In's p orbital along the axis of Vzz holds 0.96 electrons, and the two across it 1.05 each on average. These counts move charge from anions to cations, so they compare only between sites with like neighbours, and to about 0.03 electron. In our tests an imbalance of under 0.2 electron followed the gradient poorly.", "At Sr and Mg, a coarser mesh of k-points may change the gradient by up to a quarter, or by 0.04 × 10²¹ V/m² where it is small.", "The remaining notes are on the crystal's structure and ground state.", "The crystal lies 9 meV per atom above another structure of this formula, one built by analogy with a form of SrMgPt, in space group P4/nmm."]}, "run_times": {"this_property": ["r²SCAN single point with electric field gradients (12 atoms, 540 k-points): 13 s on 16 vCPUs (AMD EPYC).", "r²SCAN single point with electric field gradients (12 atoms, 224 k-points): 31 s on 4 vCPUs (AMD EPYC).", "r²SCAN single point (12 atoms, 224 k-points): 41 s on 4 vCPUs (AMD EPYC).", "Together these used 8.3 vCPU-minutes."]}}